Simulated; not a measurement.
{"formula": "CaFe3Si2", "space_group": "P6_3/mmc", "property": "magnetic moments under pressure", "method": {"name": "r²SCAN, from cells of slightly less and more volume with the shape and atoms relaxed, at 0 K", "program": "dft", "known_error": "In our tests of r²SCAN on three strongly magnetic metals, the net moment's fall with pressure was within 12% of the measured one in two of them, but three times too small in YFe₂, and in 29 crystals whose d ln m/d ln V was 1 or more, another meta-GGA found no magnetic order in half, and typically differed by a factor of two in the rest."}, "notes": ["The remaining notes are on the crystal's structure and ground state.", "r²SCAN puts the magnetic metals Cr, Fe and Co too low in energy beside many of their compounds, so one that has been made can seem unstable, most of all where that element is among its competing phases.", "r²SCAN can give a metal moments that are too large, or that the real one lacks, and can choose the wrong order."], "caution": "The crystal's structure or ground state is in some doubt; see the notes after the results.", "values": {"log_moment_slope_with_log_volume": 0.81, "hydrostatic_bulk_modulus_GPa": 90.9}, "structure": {"cell": {"a": 3.957, "c": 13.901}, "sites": [["Ca", "2b", 0, 0, 0.25], ["Fe", "2a", 0, 0, 0], ["Fe", "4f", "1/3", "2/3", 0.068], ["Si", "4f", "1/3", "2/3", 0.6001]], "relaxed_in": "r²SCAN", "starting_structure": "a calculated one from the Alexandria database"}, "ground_state": {"method": "r²SCAN", "program": "dft", "energy_above_hull_meV_per_atom": 16, "magnetic_order": "ferromagnetic", "kind_of_order_is_decided_in_this_method": false}, "notes_on_the_results": {"notes": ["With 2% less and more volume (steps of 0.02 in ln V), and the shape and atoms relaxed, in the same magnetic order, the pressure changes by +1.88 and −1.75 GPa, which is a bulk modulus of 90.9 GPa. Each 1% of volume changes a by 0.25% and c by 0.50%.", "The integral of the spin density's size, which is 1.18 μB per atom, changes by −1.66% when squeezed and by +1.57% when stretched, so d ln m/d ln V is 0.81. The net moment changes by −0.100 and +0.093 μB per formula unit.", "The remaining notes are on the crystal's structure and ground state.", "The magnetic order is undecided, since the lowest states are too close to rank with confidence."]}, "run_times": {"this_property": ["r²SCAN relaxation in a fixed cell, 5 runs (12 atoms, 676 k-points, spin-polarised): from 18 s (2 steps) to 37 s (4 steps) on 16 vCPUs (AMD EPYC), summing to 2.3 min."]}}